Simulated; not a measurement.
{"formula": "Tl3Y2NpTe6", "space_group": "C2/m", "property": "refractive index and optical absorption", "method": {"name": "r²SCAN+rVV10 by independent particles, moved to HSE06's gap, without excitons, local fields, phonons or spin–orbit coupling", "program": "dft", "known_error": "We have no test on magnets, and in our tests on 54 other crystals with direct gaps over 1.2 eV, it missed the refractive index measured below the gap by 3% on average."}, "notes": ["In a magnet one shift for all transitions is crude, and those within an ion's own shell, which colour many such crystals, are missing. With Tl and Np, spin–orbit coupling could lower the edge by anything from almost nothing to about 1.2 eV, and no value from this spectrum is corrected for that. If p, d or f levels of Tl, Np and Te form a band edge, spin–orbit coupling mixes them, which can brighten a weak or forbidden transition, though not one that parity forbids, and can shrink the spread between polarisations. r²SCAN+rVV10 misplaces the f levels of Np, so the transitions from or to them are unreliable.", "Spin–orbit coupling, which is left out, splits a partly filled f shell, and may change the gap and this spectrum markedly.", "The onsets share the error of HSE06's gap. We have no test on such magnets, and in our tests on four magnetic dioxides of actinides HSE06 missed the measured gap by 0.3 eV on average.", "The remaining notes are on the crystal's structure and ground state.", "A partly filled 5f shell has several states in r²SCAN, and a calculation can end in one that is up to 0.1 eV per atom above the lowest, with another gap and another ranking of the magnetic orders.", "The ground state's moments on neptunium are the spins alone, without the orbital moments that spin–orbit coupling brings. The real moments on neptunium, and their order, may be quite different, or they may vanish.", "With moments on an open 5f shell, the gap in r²SCAN+rVV10 was typically one to two thirds of HSE06's in our tests, both without spin–orbit coupling, which may narrow them.", "With spin–orbit coupling a gap in r²SCAN+rVV10 is usually too narrow, so it needn't be nearer the real one than the gap without.", "r²SCAN+rVV10 can choose the wrong magnetic order, or give one to a crystal that really has none."], "caution": "Some of these results are doubtful; see the notes after them.", "structure": {"cell": {"a": 7.72, "b": 13.366, "c": 8.462, "beta": 107.7}, "sites": [["Tl", "2a", 0, 0, 0], ["Tl", "4g", 0, 0.3358, 0], ["Y", "4h", 0, 0.167, 0.5], ["Np", "2d", 0, 0.5, 0.5], ["Te", "4i", 0.2321, 0, 0.7159], ["Te", "8j", 0.2426, 0.3302, 0.718]], "relaxed_in": "r²SCAN+rVV10", "starting_structure": "a calculated one from the Alexandria database"}, "values": {"refractive_index_at_long_wavelengths": 2.96, "electronic_permittivity": 8.74, "refractive_index_at_589_nm": 3.74, "refractive_index_at_589_nm_by_polarisation": {"nearly perpendicular to the ab plane": 3.33, "along b": 3.91, "at 4° from a": 3.95}, "birefringence_at_long_wavelengths": 0.014, "birefringence_at_589_nm": 0.622, "abbe_number": null, "onset_of_direct_absorption_at_1_per_μm_eV": 2.08, "onset_above_band_gap_eV": 1.0, "onset_of_direct_absorption_at_10_per_μm_eV": 2.28, "direct_absorption_at_589_nm_per_μm": 3.4, "efficiency_of_an_ideal_solar_cell_0.5_μm_thick_by_direct_absorption_percent": 9.6}, "ground_state": {"method": "r²SCAN+rVV10", "program": "dft", "energy_above_hull_meV_per_atom": 2, "magnetic_order": "antiferromagnetic", "kind_of_order_is_decided_in_this_method": false}, "notes_on_the_results": {"notes": ["Every transition is moved up by 0.51 eV, which makes the least direct gap 1.73 eV, as in HSE06. The band gap in HSE06 is 1.08 eV, and without phonons nothing is absorbed between the two.", "The transition across r²SCAN+rVV10's least direct gap is forbidden or nearly so: its Kane energy 2|p|²/m is under 0.01 eV. The first transition at that point whose mean Kane energy is 1 eV or more lies 0.95 eV higher.", "Direct absorption that is under 1 per μm, but can still matter in a thick piece, begins at the least direct gap of 1.73 eV.", "Some polarisation reaches 1 per μm at 2.07 eV, and at 2.40 eV all of them do, a spread of 0.33 eV. The first polarisation lies at 3° from a and the last perpendicular to the ab plane, 89° apart.", "Up to 9 eV, the mean ε₂, smoothed by 0.1 eV, has a peak of 18 at 4.5 eV.", "Light of 589 nm lies above the direct gap, so the index there is the real part of a complex one, which we haven't tested and which can change fast with the wavelength. The mean index rises by 0.3642 from 656 to 486 nm, for an Abbe number of 7.5, which doesn't count, since the crystal absorbs at or near those wavelengths.", "Sunlight (AM1.5G) offers 44.6 mA/cm² above the band gap of 1.08 eV, of which a film 500 nm thick on a mirror, with no reflection at its front, absorbs 13.8 by direct transitions. With only the radiative loss of a perfect absorber with that gap, a film's efficiency would be 9.6%. With so indirect a gap a real film also absorbs with a phonon's help, as silicon does, and could be far more efficient.", "The remaining notes are on the crystal's structure and ground state.", "The magnetic order is undecided, since the lowest states are too close to rank with confidence.", "The ground state's band edges weren't searched for again with spin–orbit coupling, so its gap with that may be too wide."]}, "run_times": {"this_property": ["HSE06 single point with band energies, 2 runs (24 atoms, 12 k-points, bands at 4 k-points, spin-polarised): 21 to 80 min each on 32 vCPUs (Intel Xeon).", "PBEsol+U single point, 2 runs (24 atoms, 4 k-points, spin-polarised): 50 s to 4.6 min each on 4 vCPUs (Intel Xeon).", "PBEsol+U single point (24 atoms, 4 k-points, spin-polarised): 6.9 min on 16 vCPUs (Intel Xeon).", "PBEsol+U search for the lowest filling of the orbitals (24 atoms, 4 k-points, spin-polarised, light settings): 2.4 min on 4 vCPUs (Intel Xeon).", "r²SCAN+rVV10 single point with independent-particle optics, with its SCF unconverged, 3 runs (24 atoms, 50 k-points, spin-polarised): from 7.8 min (1 k-point for the optics, 84 empty bands) to 30 min (186 empty bands) on 16 vCPUs (Intel Xeon), summing to 59 min.", "r²SCAN+rVV10 single point with independent-particle optics (24 atoms, 50 k-points, 186 empty bands, k·p interpolation between the k-points, spin-polarised): 42 min on 32 vCPUs (Intel Xeon).", "r²SCAN+rVV10 single point with independent-particle optics (24 atoms, 50 k-points, 1 k-point for the optics, 84 empty bands, spin-polarised): 5.3 min on 16 vCPUs (Intel Xeon).", "Together these used 96 vCPU-hours."]}}